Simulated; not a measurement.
{"material": "amorphous SiO₂/largely crystalline HfO₂ with an oxide layer of 75% Y and 25% Ge", "family": "dipole layers between amorphous silica and largely crystalline hafnia", "design": {"dopant": "Y", "codopant": "Ge", "share": 25}, "added_cations_1e14_per_cm2": {"Ge": 1.81, "Y": 5.44}, "method": "Learned potentials made this structure. NEP89 quenched the two films, and PET-MAD relaxed them, and then, with every mass set to 25 u, melted the middle of the stack at 5000 K, held it at 3200 K for 4.5 ps, cooled it to 1400 K in 9 ps and then to 100 K, and relaxed it. r²SCAN at 500 eV (PAW, Γ point, dipole correction) then relaxed it for up to 12 steps, towards 0.12 eV/Å. Atoms tagged 0 stayed where the potentials put them, and those tagged 2 moved as one body. The undoped stacks' and crystalline oxides' values were calculated beforehand in the DFT code, with the same PAW files. A threshold shift is the vacuum step of a blank, which is the same stack with a layer of HfO₂, less this stack's.", "check_against_measurements": "This method missed its check: for six elements, differences between mean shifts were 0.32 V off, where 0.25 was allowed and predicting no change gives 0.44. That supports a large change's direction, and not its size. The other quantities are unchecked. No measured shift was compared for Ge. Measured with Y alone, in other stacks: −0.14 V for 0.1 nm of its oxide, and −0.22 V for 0.7 nm (Zheng et al., IEEE Transactions on Electron Devices, 2022).", "limits": "There is no silicon channel, gate metal or fixed charge, and the layer was put at the interface by hand. The potentials have no explicit long-range electrostatics. PET-MAD's energies favour large dipoles more than r²SCAN's do, so it probably exaggerates differences between layers. The slab's free faces can set its gap. The melt's height is fixed by an assumed volume for each oxide, which the added thickness mostly repeats.", "note": "This is one small glass. Its step scatters from glass to glass by 0.6 to 1.2 V, depending on the layer, so only the mean of many is a prediction. A state's shares are as the DFT code divides it among the atoms, and another division would give other shares.", "zero_of_the_shifts": "The blank only adds HfO₂ to HfO₂, which should shift nothing, yet its vacuum step lies 0.26 ± 0.05 V from that of the stack with no layer, for an unknown cause. So the zero of these shifts is unsure by about that much, and those from the blank were mostly more negative than the measured ones.", "threshold_shift_of_all_cells_V": {"mean": -0.322, "standard_error": 0.075, "cells": 128, "mean_from_the_stack_with_no_layer": -0.057}, "r2SCAN": {"vacuum_step_hafnia_less_silica_eV": -1.885, "slab_gap_eV": 3.809, "highest_filled_state_shares": {"O": 0.93, "Si": 0.01, "Hf": 0.0, "Ge": 0.0, "Y": 0.06}, "lowest_empty_state_shares": {"O": 0.39, "Si": 0.0, "Hf": 0.61, "Ge": 0.0, "Y": 0.0}, "threshold_shift_V": 0.204, "largest_force_left_eV_per_angstrom": 0.088, "dopants": {"Ge": {"effective_coordination_number": 3.96, "oxygen_bond_angstrom": 1.744, "share_of_its_oxygens_on_Si": 0.62, "share_of_its_oxygens_on_Hf": 0.38}, "Y": {"effective_coordination_number": 4.85, "oxygen_bond_angstrom": 2.223, "share_of_its_oxygens_on_Si": 0.64, "share_of_its_oxygens_on_Hf": 0.4}}, "Si_O_Si_bridges": 38, "oxygens_on_one_Si": 20, "O_O_bonds": 0}, "structure_from_the_learned_potentials": {"cell_angstrom": [10.5, 10.5, 29.0], "elements": "O O Si O O Si O Si Si O O O Si O O O O O O O O O O Si O O O O O Si Si O Si Si O O O O Si O O O O Si Si O Si Si Si O O Si Si O Si O O O Si O O O Si O Si O O Si O O O Si O O Hf O O O Hf O Hf O O O O O O Hf O O Hf O O O O O Hf O Hf O Hf O Hf O Hf Hf O Hf Hf Hf O Hf O O Hf O O Hf O Hf O Hf O O O O O O O O Hf Hf O Hf O O O O Hf O Hf O O O Ge Y O Y O O O O O O O Y O Y Y O Ge O O Y O", "tags": "101110010000011110111100011001100101111000100010100000101101001000011010121221211211122112111121122211222212222121212122112212211112111222211212111111111111111111111", "positions_angstrom": [[6.043, 7.812, 10.808], [4.267, 9.809, 8.668], [2.154, 2.587, 10.491], [1.605, 4.548, 15.863], [3.422, 2.893, 11.458], [1.011, 0.326, 6.621], [6.202, 9.382, 6.748], [9.373, 9.749, 12.363], [4.406, 6.244, 7.09], [1.91, 1.123, 5.52], [3.037, 5.492, 7.48], [6.726, 3.792, 5.06], [10.164, 8.204, 6.508], [1.033, 6.654, 9.993], [2.195, 1.042, 16.433], [2.441, 1.048, 9.999], [8.605, 3.419, 11.359], [7.624, 4.59, 7.478], [3.155, 8.979, 10.557], [8.101, 9.254, 11.399], [4.69, 0.571, 16.767], [0.848, 2.575, 11.503], [8.337, 10.475, 7.738], [10.288, 6.881, 9.05], [7.386, 8.302, 8.787], [1.986, 3.683, 9.28], [9.126, 0.908, 12.445], [5.408, 3.419, 7.342], [9.9, 5.67, 8.044], [8.822, 4.155, 14.933], [4.662, 8.506, 11.412], [10.489, 1.35, 7.326], [3.357, 1.663, 6.046], [3.091, 4.498, 15.262], [8.288, 2.269, 6.407], [3.549, 5.922, 14.634], [1.056, 7.02, 13.698], [7.246, 4.012, 15.189], [7.646, 8.059, 10.345], [9.252, 4.658, 5.556], [2.946, 2.609, 7.327], [0.332, 9.541, 5.895], [5.026, 9.749, 12.313], [2.288, 4.052, 7.656], [7.985, 3.82, 6.088], [8.599, 2.178, 9.042], [7.615, 2.669, 10.26], [4.647, 9.438, 7.127], [2.822, 10.162, 9.276], [0.233, 6.815, 5.873], [1.908, 10.267, 7.845], [6.268, 4.406, 8.331], [8.918, 1.454, 7.645], [4.84, 5.424, 5.724], [3.237, 0.852, 17.606], [10.433, 8.205, 8.122], [0.288, 9.379, 11.808], [6.58, 3.839, 9.777], [7.622, 9.087, 7.402], [8.962, 7.074, 10.177], [4.16, 0.255, 6.274], [5.475, 5.844, 8.298], [4.125, 3.272, 12.864], [4.175, 7.852, 6.88], [10.364, 5.351, 6.512], [8.543, 8.26, 6.349], [1.026, 4.237, 6.655], [4.631, 6.194, 13.423], [3.948, 7.279, 12.314], [4.233, 2.712, 5.13], [6.779, 1.506, 10.911], [5.255, 3.833, 5.745], [8.023, 7.785, 19.849], [6.689, 0.726, 23.88], [6.92, 2.457, 19.765], [6.692, 4.226, 23.889], [1.438, 0.724, 23.88], [5.704, 0.764, 20.265], [2.733, 9.466, 23.511], [8.248, 0.701, 20.072], [6.916, 5.985, 19.773], [9.459, 2.474, 22.12], [9.214, 7.873, 16.338], [2.825, 4.24, 20.013], [9.02, 5.714, 14.58], [9.13, 7.726, 23.932], [6.737, 5.972, 21.928], [4.32, 4.18, 18.513], [8.196, 5.942, 18.013], [6.734, 9.476, 21.922], [1.635, 5.974, 19.728], [0.589, 0.774, 20.18], [2.761, 7.729, 19.919], [5.652, 9.106, 18.358], [6.738, 2.482, 21.926], [9.728, 0.776, 16.4], [9.426, 4.251, 18.463], [1.486, 5.97, 21.928], [2.736, 2.47, 23.514], [6.69, 7.727, 23.881], [6.945, 9.634, 19.821], [5.531, 4.23, 20.243], [7.985, 9.472, 23.506], [4.206, 9.468, 22.12], [0.072, 0.724, 22.406], [7.986, 2.472, 23.51], [5.854, 2.865, 18.07], [7.986, 5.973, 23.513], [2.734, 5.968, 23.515], [0.071, 7.723, 22.407], [3.879, 7.72, 23.938], [8.435, 9.878, 15.744], [3.884, 4.218, 23.94], [0.448, 2.576, 18.192], [5.32, 7.72, 22.41], [0.261, 7.667, 20.25], [4.208, 5.97, 22.127], [9.591, 0.76, 18.502], [1.437, 7.72, 23.883], [0.074, 4.223, 22.41], [0.282, 4.24, 20.171], [1.534, 9.358, 19.831], [9.13, 0.72, 23.931], [9.457, 9.474, 22.114], [9.584, 3.96, 16.363], [3.878, 0.715, 23.933], [1.488, 2.48, 21.927], [0.215, 9.397, 18.354], [8.07, 4.286, 19.991], [2.968, 10.177, 18.688], [4.269, 7.498, 18.597], [5.325, 4.222, 22.414], [5.502, 7.576, 20.308], [1.63, 2.641, 19.827], [5.21, 2.258, 13.512], [4.21, 2.473, 22.126], [1.484, 9.471, 21.924], [9.134, 4.221, 23.934], [5.32, 0.72, 22.408], [8.416, 2.453, 18.314], [9.435, 7.748, 18.413], [1.441, 4.223, 23.888], [7.121, 0.775, 15.073], [9.458, 5.973, 22.124], [9.783, 2.522, 12.24], [7.26, 6.533, 15.737], [3.246, 2.229, 18.542], [1.561, 7.664, 11.798], [4.751, 4.759, 12.66], [8.207, 9.74, 17.991], [9.742, 3.12, 13.955], [5.577, 5.938, 18.197], [8.932, 9.351, 13.877], [6.62, 8.762, 15.823], [0.248, 6.078, 18.191], [0.407, 6.467, 15.491], [3.942, 8.222, 16.694], [5.895, 2.431, 15.83], [0.692, 2.412, 15.908], [3.041, 5.879, 18.211], [5.236, 9.368, 16.667], [4.178, 3.936, 16.341], [5.994, 6.684, 14.05], [6.555, 0.608, 12.791], [2.959, 3.393, 14.038]]}, "structure_after_r2SCAN": {"cell_angstrom": [10.5, 10.5, 29.0], "elements": "O O Si O O Si O Si Si O O O Si O O O O O O O O O O Si O O O O O Si Si O Si Si O O O O Si O O O O Si Si O Si Si Si O O Si Si O Si O O O Si O O O Si O Si O O Si O O O Si O O Hf O O O Hf O Hf O O O O O O Hf O O Hf O O O O O Hf O Hf O Hf O Hf O Hf Hf O Hf Hf Hf O Hf O O Hf O O Hf O Hf O Hf O O O O O O O O Hf Hf O Hf O O O O Hf O Hf O O O Ge Y O Y O O O O O O O Y O Y Y O Ge O O Y O", "tags": "101110010000011110111100011001100101111000100010100000101101001000011010121221211211122112111121122211222212222121212122112212211112111222211212111111111111111111111", "positions_angstrom": [[6.056, 7.791, 10.764], [4.267, 9.809, 8.668], [2.203, 2.576, 10.406], [1.704, 4.53, 15.577], [3.562, 2.859, 11.227], [1.011, 0.326, 6.621], [6.202, 9.382, 6.748], [9.469, 9.765, 12.125], [4.406, 6.244, 7.09], [1.91, 1.123, 5.52], [3.037, 5.492, 7.48], [6.726, 3.792, 5.06], [10.164, 8.204, 6.508], [1.048, 6.603, 9.952], [2.262, 1.062, 16.054], [2.4, 1.02, 9.97], [8.593, 3.442, 11.288], [7.624, 4.59, 7.478], [3.142, 8.966, 10.495], [8.097, 9.273, 11.311], [4.76, 0.591, 16.391], [0.947, 2.643, 11.466], [8.337, 10.475, 7.738], [10.288, 6.881, 9.05], [7.386, 8.302, 8.787], [1.96, 3.696, 9.248], [9.212, 0.909, 12.172], [5.408, 3.419, 7.342], [9.9, 5.67, 8.044], [8.879, 4.204, 14.637], [4.656, 8.485, 11.308], [10.489, 1.35, 7.326], [3.357, 1.663, 6.046], [3.182, 4.478, 14.97], [8.288, 2.269, 6.407], [3.708, 5.887, 14.395], [1.228, 7.128, 13.647], [7.313, 4.076, 14.936], [7.652, 8.026, 10.321], [9.252, 4.658, 5.556], [2.946, 2.609, 7.327], [0.332, 9.541, 5.895], [4.993, 9.715, 12.233], [2.288, 4.052, 7.656], [7.985, 3.82, 6.088], [8.599, 2.178, 9.042], [7.592, 2.681, 10.218], [4.647, 9.438, 7.127], [2.807, 10.147, 9.254], [0.233, 6.815, 5.873], [1.908, 10.267, 7.845], [6.268, 4.406, 8.331], [8.918, 1.454, 7.645], [4.84, 5.424, 5.724], [3.31, 0.867, 17.217], [10.433, 8.205, 8.122], [0.335, 9.357, 11.483], [6.565, 3.865, 9.782], [7.622, 9.087, 7.402], [8.97, 7.055, 10.172], [4.16, 0.255, 6.274], [5.475, 5.844, 8.298], [4.256, 3.249, 12.623], [4.175, 7.852, 6.88], [10.364, 5.351, 6.512], [8.543, 8.26, 6.349], [1.026, 4.237, 6.655], [4.745, 6.154, 13.162], [3.964, 7.213, 12.124], [4.233, 2.712, 5.13], [6.743, 1.49, 10.789], [5.255, 3.833, 5.745], [8.065, 7.821, 19.514], [6.739, 0.752, 23.483], [6.996, 2.48, 19.395], [6.742, 4.252, 23.492], [1.488, 0.75, 23.483], [5.748, 0.784, 19.874], [2.783, 9.492, 23.114], [8.303, 0.738, 19.708], [6.964, 6.008, 19.392], [9.509, 2.5, 21.724], [9.24, 7.871, 16.042], [2.888, 4.262, 19.632], [9.086, 5.746, 14.235], [9.18, 7.752, 23.535], [6.787, 5.998, 21.531], [4.387, 4.19, 18.143], [8.277, 5.971, 17.703], [6.784, 9.502, 21.526], [1.713, 5.998, 19.338], [0.658, 0.799, 19.795], [2.816, 7.754, 19.496], [5.732, 9.118, 17.947], [6.788, 2.508, 21.529], [9.811, 0.812, 16.086], [9.49, 4.277, 18.13], [1.536, 5.996, 21.531], [2.786, 2.496, 23.117], [6.74, 7.753, 23.484], [6.991, 9.668, 19.428], [5.589, 4.276, 19.862], [8.035, 9.498, 23.109], [4.256, 9.494, 21.724], [0.122, 0.75, 22.009], [8.036, 2.498, 23.113], [5.927, 2.87, 17.734], [8.036, 5.999, 23.116], [2.784, 5.994, 23.118], [0.121, 7.749, 22.01], [3.929, 7.746, 23.541], [8.543, 9.882, 15.472], [3.934, 4.244, 23.543], [0.516, 2.604, 17.833], [5.37, 7.746, 22.013], [0.32, 7.696, 19.869], [4.258, 5.996, 21.73], [9.672, 0.804, 18.158], [1.487, 7.746, 23.486], [0.124, 4.249, 22.014], [0.354, 4.267, 19.794], [1.608, 9.385, 19.434], [9.18, 0.746, 23.534], [9.507, 9.5, 21.718], [9.683, 4.061, 16.049], [3.928, 0.741, 23.536], [1.538, 2.506, 21.53], [0.287, 9.421, 17.974], [8.128, 4.307, 19.644], [3.043, 10.187, 18.296], [4.334, 7.512, 18.181], [5.375, 4.248, 22.017], [5.538, 7.59, 19.903], [1.709, 2.663, 19.443], [5.316, 2.234, 13.303], [4.26, 2.499, 21.73], [1.534, 9.497, 21.527], [9.184, 4.247, 23.537], [5.37, 0.746, 22.011], [8.487, 2.488, 17.943], [9.487, 7.782, 18.102], [1.491, 4.249, 23.491], [7.243, 0.785, 14.799], [9.508, 5.999, 21.727], [9.836, 2.53, 12.043], [7.326, 6.558, 15.423], [3.317, 2.231, 18.174], [1.618, 7.647, 11.71], [4.905, 4.724, 12.407], [8.287, 9.761, 17.667], [9.784, 3.115, 13.738], [5.657, 5.96, 17.78], [9.147, 9.366, 13.657], [6.696, 8.798, 15.43], [0.329, 6.12, 17.82], [0.439, 6.416, 15.308], [4.012, 8.242, 16.29], [6.015, 2.432, 15.53], [0.759, 2.431, 15.559], [3.115, 5.887, 17.827], [5.299, 9.392, 16.255], [4.264, 3.887, 16.03], [6.112, 6.708, 13.714], [6.606, 0.504, 12.61], [3.046, 3.4, 13.738]]}, "run_times": ["melt and quench of 2 cells with the learned potential PET-MAD, 64 runs (165 atoms): 2,286 to 6,324 s each on 4 vCPUs (AMD EPYC, Intel Xeon).", "r²SCAN relaxation, 128 runs (165 atoms): 93 to 1,275 s each on 16 vCPUs (AMD EPYC, Intel Xeon).", "HSE06 single point, 4 runs (165 atoms): 415 to 929 s each on 16 vCPUs (AMD EPYC, Intel Xeon)."]}